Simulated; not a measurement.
{"formula": "Li2NiMn2O6", "space_group": "Cmce", "property": "magnetic ground state among collinear orders", "method": {"name": "r²SCAN+U (U = 2.4 eV on Ni and 1.7 eV on Mn)", "program": "dft", "known_error": "On oxides and halides with a U in our tests, it told rightly whether a magnet has a net moment or is an antiferromagnet in 158 of 184, missed measured ordered moments by 0.3 μB on average, and gave an order to 10 of 11 that really have none. Its competing phases and elements may have used one too. Put on one zero, their energies agreed within 0.13 meV per atom in nine of ten, but about one magnetic run in fifty ended in another state."}, "notes": ["The moments are spins alone, and a site's is that within a sphere whose radius is about 0.4 of its atom's shortest bond.", "A label such as O1 counts that element's sites, in the structure's order.", "In our tests on oxides, the gap in r²SCAN with a U missed measured ones by 0.5 eV on average, and was about as often too wide as too narrow."], "caution": "Some of these results are doubtful; see the notes after them.", "structure": {"cell": {"a": 8.635, "b": 4.976, "c": 10.087}, "sites": [["Li", "8e", 0.25, 0.0802, 0.25], ["Ni", "4a", 0, 0, 0], ["Mn", "8d", 0.3372, 0, 0], ["O", "8f", 0, 0.1483, 0.5992], ["O", "16g", 0.1812, 0.1778, 0.8951]], "relaxed_in": "r²SCAN+U (U = 2.4 eV on Ni and 1.7 eV on Mn)", "starting_structure": "a measured one from the Crystallography Open Database"}, "values": {"magnetic_order": "antiferromagnetic", "kind_of_order_is_decided_in_this_method": false, "net_moment_μB_per_formula_unit": 0.0, "site_moments_μB": {"Ni": [1.65, -1.65], "Mn": [2.62, -2.62], "O1": [0.05, -0.05], "O2": [0.06, -0.06]}, "list_of_orders": [{"order": "the ground state's order (spins opposed in none of the Mn–Mn pairs at 2.81 Å, all of the Mn–Ni pairs at 2.86 Å, none of the Mn–Mn pairs at 2.90 Å and none of the Mn–Ni pairs at 5.25 Å)", "energy_meV_per_magnetic_atom": -13.9}, {"order": "spins opposed in none of the Mn–Mn pairs at 2.81 Å, all of the Mn–Ni pairs at 2.86 Å, none of the Mn–Mn pairs at 2.90 Å and half of the Mn–Ni pairs at 5.25 Å", "energy_meV_per_magnetic_atom": -13.9}, {"order": "Mn opposed to Ni (spins opposed in none of the Mn–Mn pairs at 2.81 Å, all of the Mn–Ni pairs at 2.86 Å, none of the Mn–Mn pairs at 2.90 Å and all of the Mn–Ni pairs at 5.25 Å)", "energy_meV_per_magnetic_atom": -13.9}, {"order": "spins opposed in all of the Mn–Mn pairs at 2.81 Å, half of the Mn–Ni pairs at 2.86 Å, none of the Mn–Mn pairs at 2.90 Å and half of the Mn–Ni pairs at 5.25 Å", "energy_meV_per_magnetic_atom": -5.3}, {"order": "parallel spins", "energy_meV_per_magnetic_atom": 0}]}, "ground_state": {"method": "r²SCAN+U", "program": "dft", "energy_above_hull_meV_per_atom": 85}, "notes_on_the_results": {"notes": ["By their coarse meshes of k-points, the list's energies can be several meV off.", "The magnetic order is undecided, since the lowest states are too close to rank with confidence. One of them has a net moment of 4.0 μB per formula unit, and the values are for another. Spins are parallel out to 2.81 Å, and opposed in all of the Mn–Ni pairs at 2.86 Å and in none of the Mn–Mn pairs at 2.91 Å.", "This is the lowest state found from 24 collinear starts. The list's distances and energies, per Ni or Mn atom, are from rougher runs with fewer k-points, on the structure relaxed from parallel spins. With the two compared states relaxed and with the full k-points, this state lies 15.0 meV per Ni or Mn atom below parallel spins. The gap depends on the order: in r²SCAN+U and on the same k-points, another state, with a net moment of 4.0 μB per formula unit, has a gap that is 0.07 eV narrower. The list leaves out further states, from −8.9 up."]}}